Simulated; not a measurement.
{"formula": "La3RhIn5", "space_group": "P-62m", "property": "orbital make-up of the electronic states", "method": {"name": "r²SCAN, with Löwdin's projections of the states", "program": "our DFT code", "known_error": "In our tests on 61 crystals, our DFT code and VASP agreed within 0.05 eV on a centre and 1 point on a share nine times in ten, but another choice of orbitals often changes a share by 10 to 60% of itself, and typically moves a centre by 0.1 eV, or by 0.3 for an early metal's d and 0.7 for a metal's p."}, "notes": ["Our DFT code projects the states on free atoms' orbitals, made orthogonal by Löwdin's method, and our own script averages over energy, so counts and shares are approximate.", "A shell's centre is the mean energy of the middle 80% of its filled states, over all its element's atoms, and its marks are the means around their 10% and 90% points. Its count includes its share of the bonds, so a formally empty shell has one too.", "Energies are from the Fermi level, and states are counted down to −12 eV, or −17 for La 5d, In 5s and In 5p. A shell may have gaps between its marks, so its centre is a mean and needn't be a level. Weight in a distant band can pull a mark far out, and the centre too.", "Densities of states are of both spins, and are converged to about 5%, except beside narrow peaks and in dips. Those at the Fermi level are averaged over about 0.1 eV, so beside a steep edge they take in its tail.", "The rest of the states lies in shells that aren't named, such as most elements' outer s, or in no orbital, as between the atoms. Most metals' empty p shells aren't projected on, so their neighbours' counts and shares take in part of that weight.", "The d shell of La is wide enough to take in part of the neighbours' states, so its weight in the filled states and at the Fermi level can be too high.", "The f shell of La is empty in the free atom, so its count is mixed in from other states, and its weight in the filled states and at the Fermi level depends much on the projection.", "These states are calculated without spin–orbit coupling, which would split In 5p."], "values": {"filled_shells": {"La 5d": {"electrons_per_atom": 2.1, "centre_eV": -1.8, "lower_mark_eV": -5.6, "upper_mark_eV": -0.3}, "La 4f": {"electrons_per_atom": 0.1, "centre_eV": -1.42, "lower_mark_eV": -3.6, "upper_mark_eV": -0.3}, "Rh 4d": {"electrons_per_atom": 8.3, "centre_eV": -2.17, "lower_mark_eV": -3.1, "upper_mark_eV": -1.2}, "In 5s": {"electrons_per_atom": 1.1, "centre_eV": -5.66, "lower_mark_eV": -7.6, "upper_mark_eV": -2.6}, "In 5p": {"electrons_per_atom": 2.1, "centre_eV": -2.17, "lower_mark_eV": -5.9, "upper_mark_eV": -0.4}}, "states_at_the_fermi_level_per_eV_per_atom": 0.47, "mean_states_per_eV_per_atom_in_ranges_from_the_fermi_level": {"−1.5 to 0 eV": 0.74, "−0.3 to 0 eV": 0.53, "0 to 0.3 eV": 0.4, "0 to 1.5 eV": 0.52}, "shares_at_the_fermi_level_percent": {"In 5p": 39, "La 5d": 38, "Rh 4d": 9, "La 4f": 4, "In 5s": 4, "the rest": 6}, "states_at_the_fermi_level_per_eV_per_atom_of_its_element": {"La 5d": 0.54, "La 4f": 0.055, "Rh 4d": 0.39, "In 5s": 0.031, "In 5p": 0.33}}, "structure": {"cell": {"a": 7.645, "c": 4.766}, "sites": [["La", "3f", 0.3867, 0, 0], ["Rh", "1a", 0, 0, 0], ["In", "2d", "1/3", "2/3", 0.5], ["In", "3g", 0.7676, 0, 0.5]], "relaxed_in": "r²SCAN", "starting_structure": "a calculated one from the Alexandria database"}, "ground_state": {"method": "r²SCAN", "program": "our DFT code", "energy_above_hull_meV_per_atom": 0, "magnetic_order": "none"}, "notes_on_the_results": {"notes": ["Within 1.5 eV of the Fermi level the density of states, per eV and atom and averaged over about 0.1 eV, is highest (1.23) at −0.60 eV. It stays above half of that from −2.78 to −0.33 eV, which reaches beyond those 1.5 eV. Within 1.5 eV of the Fermi level it is lowest (0.36) at +0.30 eV."]}, "run_times": {"this_property": ["Our DFT code, r²SCAN single point with density of states (9 atoms, 288 k-points, 1,400-point k-mesh for the density of states): 32 s on 16 vCPUs (AMD EPYC)."]}}